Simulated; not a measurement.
{"formula": "Sc4CuAl12", "space_group": "Im-3m", "property": "orbital make-up of the electronic states", "method": {"name": "r²SCAN, with Löwdin's projections of the states", "program": "our DFT code", "known_error": "In our tests on 61 crystals, our DFT code and VASP agreed within 0.05 eV on a centre and 1 point on a share nine times in ten, but another choice of orbitals often changes a share by 10 to 60% of itself, and typically moves a centre by 0.1 eV, or by 0.3 for an early metal's d and 0.7 for a metal's p."}, "notes": ["Our DFT code projects the states on free atoms' orbitals, made orthogonal by Löwdin's method, and our own script averages over energy, so counts and shares are approximate.", "A shell's centre is the mean energy of the middle 80% of its filled states, over all its element's atoms, and its marks are the means around their 10% and 90% points. Its count includes its share of the bonds, so a formally empty shell has one too.", "Energies are from the Fermi level, and states are counted down to −12 eV, or −17 for Sc 3d and Al 3p. A shell may have gaps between its marks, so its centre is a mean and needn't be a level. Weight in a distant band can pull a mark far out, and the centre too.", "Densities of states are of both spins, and are converged to about 5%, except beside narrow peaks and in dips. Those at the Fermi level are averaged over about 0.1 eV, so beside a steep edge they take in its tail.", "The rest of the states lies in shells that aren't named, such as most elements' outer s, or in no orbital, as between the atoms. Most metals' empty p shells aren't projected on, so their neighbours' counts and shares take in part of that weight.", "The d shell of Sc is wide enough to take in part of the neighbours' states, so its weight in the filled states and at the Fermi level can be too high."], "structure": {"cell": {"a": 8.331}, "sites": [["Sc", "8c", 0.25, 0.25, 0.25], ["Cu", "2a", 0, 0, 0], ["Al", "12d", 0.25, 0, 0.5], ["Al", "12e", 0.2875, 0, 0]], "relaxed_in": "r²SCAN", "starting_structure": "a calculated one from the Alexandria database"}, "values": {"filled_shells": {"Sc 3d": {"electrons_per_atom": 2.1, "centre_eV": -2.16, "lower_mark_eV": -5.4, "upper_mark_eV": -0.4}, "Cu 3d": {"electrons_per_atom": 9.7, "centre_eV": -4.84, "lower_mark_eV": -5.4, "upper_mark_eV": -3.8}, "Al 3p": {"electrons_per_atom": 2.3, "centre_eV": -3.82, "lower_mark_eV": -7.9, "upper_mark_eV": -1.2}}, "states_at_the_fermi_level_per_eV_per_atom": 0.35, "mean_states_per_eV_per_atom_in_ranges_from_the_fermi_level": {"−1.5 to 0 eV": 0.31, "−0.3 to 0 eV": 0.31, "0 to 0.3 eV": 0.36, "0 to 1.5 eV": 0.5}, "shares_at_the_fermi_level_percent": {"Sc 3d": 42, "Al 3p": 37, "Cu 3d": 1, "the rest": 20}, "states_at_the_fermi_level_per_eV_per_atom_of_its_element": {"Sc 3d": 0.62, "Cu 3d": 0.076, "Al 3p": 0.18}}, "ground_state": {"method": "r²SCAN", "program": "our DFT code", "energy_above_hull_meV_per_atom": 57, "magnetic_order": "none"}, "notes_on_the_results": {"notes": ["Within 1.5 eV of the Fermi level the density of states, per eV and atom and averaged over about 0.1 eV, is highest (0.78) at +1.30 eV. Within 1.5 eV of the Fermi level it is lowest (0.22) at −0.60 eV."]}, "run_times": {"this_property": ["Our DFT code, r²SCAN single point with density of states (17 atoms, 6×6×6 k-mesh, 11×11×11 k-mesh for the density of states): 9 s on 16 vCPUs (AMD EPYC)."]}}